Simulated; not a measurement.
{"formula": "CrPO4", "space_group": "Cmcm", "property": "vacancy", "of": {"defect": "Cr vacancy", "charge": 0}, "method": {"name": "r²SCAN+U (U = 1 eV on Cr) supercell, relaxed in a fixed cell", "program": "dft", "known_error": ""}, "notes": ["It is in an antiferromagnetic supercell of 96 atoms that repeats every 10.4 Å.", "With a U, the energy of elemental Cr has a shift that is fitted to measured formation enthalpies.", "In the compound the chemical potential of Cr is at most its element's, and wherever it is lower, the vacancy costs less by as much.", "Only the neutral defect was calculated, though in a crystal with a gap a charged one may cost less.", "The remaining notes are on the crystal's structure and ground state.", "In our tests on oxides, the gap in r²SCAN with a U missed measured ones by 0.5 eV on average, and was about as often too wide as too narrow.", "r²SCAN+U can choose the wrong magnetic order, or give one to a crystal that really has none."], "values": {"formation_energy_with_its_atom_put_in_its_element_eV": 9.28, "element_as": "Cr's fitted energy", "change_of_net_moment_muB": 4.0}, "structure": {"cell": {"a": 5.184, "b": 7.79, "c": 6.134}, "sites": [["Cr", "4a", 0, 0, 0], ["P", "4c", 0, 0.3496, 0.25], ["O", "8f", 0, 0.2459, 0.0429], ["O", "8g", 0.2454, 0.4697, 0.25]], "relaxed_in": "r²SCAN+U (U = 1 eV on Cr)", "starting_structure": "a calculated one from the Materials Project"}, "ground_state": {"method": "r²SCAN+U", "program": "dft", "energy_above_hull_meV_per_atom": 0, "magnetic_order": "antiferromagnetic"}, "notes_on_the_results": {"notes": ["Relaxing moves the nearest atoms: 6 O by 0.16 Å outwards on average.", "The crystal's gap in r²SCAN+U is 2.48 eV, and the vacancy leaves 3.0 empty states about 0.3 eV above the valence band.", "If Cr's charge in the crystal is +3, as was assumed, its vacancy leaves three holes. A U can hold them on single atoms, so relaxations were started with them on chosen atoms, and with none chosen. In the lowest, no single atom with a U takes up much of them. Every start ended in that state. No start put a lone hole on a single anion. Other placements may be lower.", "A learned potential (PET-OMat) gave DFT its first guess, and found no other low minimum by pushing the atoms around this vacancy. Four further starting structures for DFT had a new bond between two of the vacancy's anions, or one anion moved into the empty site. Those gave no clearly lower form."]}, "run_times": {"this_property": ["The learned potential PET-OMat, relaxations of a supercell with a vacancy (95 atoms, 1 defect position): 2.5 min on 16 vCPUs (AMD EPYC).", "r²SCAN+U relaxation in a fixed cell, 16 runs (8 k-points, spin-polarised): from 56 s (95 atoms, 7 steps) to 9.4 min (95 atoms, 26 steps) on 16 vCPUs (AMD EPYC), summing to 73 min.", "r²SCAN+U single point (12 atoms, 64 k-points, spin-polarised): 13 s on 4 vCPUs (AMD EPYC).", "r²SCAN+U single point, 2 runs (spin-polarised): 9 s (12 atoms, 216 k-points) and 2.6 min (95 atoms, 3×3×3 k-mesh) on 16 vCPUs (AMD EPYC).", "Together these used 21 vCPU-hours.", "Its runs, timed or not, include those on the perfect crystal, but not any shared ones behind its element's energy."]}}